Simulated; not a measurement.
{"formula": "Cs2AgBiBr6", "space_group": "Fm-3m", "property": "the optical frequencies, with the atoms that move in each", "method": {"name": "lattice dynamics at Γ, starting from the crystal as relaxed in LAK", "program": "VASP 6.6.1", "run_in": "LAK", "as_run": ["VASP calculated the vibrations at Γ from displacements in LAK, for the relaxed crystal."], "in_general": "The harmonic frequencies at the zone centre of the primitive cell are calculated in the ground state's own method and magnetic order, for a metal or an insulator. They leave out the longitudinal shift, anharmonicity and the rest of the zone, so they can't show that a crystal is stable. Against 15 or more crystals' measurements, r²SCAN's and HSE06's highest frequency was typically 2 or 3% off, more if soft. Our DFT code gives the force constants, or VASP the forces on displaced atoms, from which our own scripts take them. The scripts impose the crystal's symmetry and the acoustic sum rule, and find the modes.", "caveats": ["An imaginary frequency means that in LAK the crystal would distort along that vibration."]}, "notes": ["VASP calculated the vibrations at Γ from displacements in LAK, for the relaxed crystal."], "caution": "Some of these results are doubtful; see the notes after them.", "structure": {"cell": {"a": 11.472}, "sites": [["Cs", "8c", 0.25, 0.25, 0.25], ["Ag", "4a", 0, 0, 0], ["Bi", "4b", 0.5, 0.5, 0.5], ["Br", "24e", 0.2489, 0, 0]], "relaxed_in": "LAK", "starting_structure": "a calculated one from the Materials Project"}, "values": {"lowest_optical_vibration_at_Γ_in_cm⁻¹": -25, "highest_vibration_at_Γ_without_the_longitudinal_shift_in_cm⁻¹": 176}, "notes_on_the_results": {"notes": ["Optical vibrations at Γ in cm⁻¹, each with the element that has the largest share of its kinetic energy: 25i (×3, 100% Br), 34 (×3, 75% Cs), 34 (×3, 100% Cs), 37 (×3, 100% Br), 48 (×3, 59% Br), 66 (×3, 100% Br), 96 (×3, 54% Ag), 133 (×2, 100% Br), 133 (×3, 72% Br), 176 (100% Br). In a polar crystal these are the transverse frequencies.", "An imaginary frequency means that in LAK the crystal would distort along that vibration. Moving the atoms along the vibration at 25i cm⁻¹ would lower the space group to I4/m, R-3 or C2/m, or further, depending on how its components are combined.", "With an imaginary vibration, no element's frequency in step with its copies is given, nor the root mean square of all."]}, "run_times": {"this_calculation": ["VASP, LAK forces in one displaced cell for Γ phonons, 6 runs (10 atoms, 4×4×4 k-mesh): 1.8 to 3.9 min each on 16 vCPUs (AMD EPYC), summing to 16 min."]}}